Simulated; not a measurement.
{"formula": "Bi2Se3", "space_group": "R-3m", "property": "spin–orbit splittings at the band edges", "method": {"name": "r²SCAN with spin–orbit coupling", "program": "dft", "known_error": "In our tests on 11 semiconductors with no atom heavier than tellurium, r²SCAN's split-off energies were typically 5% under the measured ones (in Carrier and Wei, arXiv:cond-mat/0403409), while its gaps are usually too narrow, and its spin splittings have had only one test against measurement (Sakano et al., arXiv:1205.3005)."}, "notes": ["The bands, and so the gap, were made self-consistent with spin–orbit coupling, with no atom moved.", "The remaining notes are on the crystal's structure and ground state.", "Without spin–orbit coupling, the gap in r²SCAN+rVV10 of a compound of Pb, Bi or Po can be far wider than the real one, as it is in PbTe and Bi₂Te₃.", "With spin–orbit coupling a gap in r²SCAN+rVV10 is usually too narrow, so it needn't be nearer the real one than the gap without."], "values": {"r²SCAN_gap_without_the_coupling_eV": 0.64, "r²SCAN_gap_with_the_coupling_eV": 0.0}, "measured": ["The measured band gap is 0.2 eV, at 1.6 K, by Landau-level spectroscopy, on a film, taken here to be of the form with space group R-3m (Orlita et al., arXiv:1504.02791, 2015).", "A measured gap includes the effects of vibrations and of spin–orbit coupling, which usually narrow it, and an optical one is lower again by the exciton's binding. Where the gap is indirect, a value that isn't said to be direct or indirect may be the lowest direct gap.", "Measured: band gap 0.3 eV (298 K).", "Measured: band gap 0.27 eV (tetradymite, 298 K)."], "structure": {"cell": {"a": 4.144, "c": 29.347}, "sites": [["Bi", "6c", 0, 0, 0.3992], ["Se", "3a", 0, 0, 0], ["Se", "6c", 0, 0, 0.2145]], "relaxed_in": "r²SCAN+rVV10", "starting_structure": "a measured one from the Crystallography Open Database"}, "ground_state": {"method": "r²SCAN+rVV10", "program": "dft", "energy_above_hull_meV_per_atom": 0, "magnetic_order": "none"}, "notes_on_the_results": {"notes": ["With the coupling any gap is under 0.05 eV in this functional, so there are no band edges to tell of.", "HSE06 with the coupling keeps a gap, of 0.09 eV."]}, "run_times": {"this_property": ["r²SCAN single point, 2 runs (5 atoms): 3 s (100 k-points) and 5 s (338 k-points) on 4 vCPUs (Intel Xeon).", "r²SCAN single point with band energies, 2 runs (5 atoms, 200 k-points): 5 s (bands at 7 k-points) and 8 s (bands at 104 k-points) on 4 vCPUs (Intel Xeon).", "r²SCAN+SOC single point with band energies (5 atoms, 121 k-points, with a search for the band edges): 26 s on 16 vCPUs (Intel Xeon).", "Together these used 8.3 vCPU-minutes."]}}